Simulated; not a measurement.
{"formula": "TbV4Fe8", "space_group": "I4/mmm", "property": "electric field gradients and quadrupole couplings", "method": {"name": "r²SCAN", "program": "our DFT code", "known_error": "In our tests on 74 crystals, none a known magnet or with a U, 83 quadrupole couplings lay typically 10% from the measured ones, but small ones can be far off, and in four salts with nearly degenerate d orbitals Fe's Mössbauer splittings were mostly 1.6 to 3 times too large."}, "notes": ["The gradients are for atoms at rest. Vzz is the tensor's principal value of largest size. A coupling is the size of eQVzz/h, for the isotope's tabulated quadrupole moment Q (Stone, IAEA, INDC(NDS)-0833, 2021). A site's number counts its element's sites in the structure's order.", "The gradients are those of the magnetic state, whose order, uneven filling of the orbitals or slight distortion can give a site a gradient or an asymmetry that the structure's symmetry forbids. Where it makes a site's atoms differ, the largest is given. An NQR line leaves out the hyperfine field of that order, which would split it.", "In our tests on five metals of lanthanides with 4f in the core, each relaxed in both codes, our DFT code's and VASP's gradients at atoms other than the lanthanide and Pt differed by up to a quarter, and small ones and their asymmetries by more.", "Any hyperfine field from the 4f moments of Tb is left out.", "The remaining notes are on the crystal's structure and ground state.", "Tb is calculated as trivalent, with its 4f electrons held in the core, so their moment and levels are left out. Its PAW file is pslibrary's, regenerated with an added f projector that was set by agreement with VASP.", "r²SCAN puts the magnetic metals Cr, Fe and Co too low in energy beside many of their compounds, so one that has been made can seem unstable, most of all where that element is among its competing phases.", "r²SCAN can give a metal moments that are too large, or that the real one lacks, and can choose the wrong order."], "caution": "Some of these results are doubtful; see the notes after them.", "structure": {"cell": {"a": 8.618, "c": 4.745}, "sites": [["Tb", "2a", 0, 0, 0], ["V", "8i", 0.3581, 0, 0], ["Fe", "8f", 0.25, 0.25, 0.25], ["Fe", "8j", 0.2727, 0.5, 0]], "relaxed_in": "r²SCAN", "starting_structure": "a calculated one from the Materials Project"}, "values": {"sites": {"Tb": {"Vzz_1e21_V_per_m2": null}, "V": {"Vzz_1e21_V_per_m2": 2.99, "asymmetry": 0.61, "Vzz_axis": "at right angles to c (towards a neighbouring V)", "isotope": "51V", "quadrupole_coupling_size_MHz": 3.76, "highest_NQR_line_MHz": 0.775}, "Fe1": {"Vzz_1e21_V_per_m2": -5.02, "asymmetry": 0.4}, "Fe2": {"Vzz_1e21_V_per_m2": -6.21, "asymmetry": 0.21}}}, "ground_state": {"method": "r²SCAN", "program": "our DFT code", "energy_above_hull_meV_per_atom": 76, "magnetic_order_without_4f_moments": "ferrimagnetic"}, "notes_on_the_results": {"notes": ["In 10²¹ V/m², Vzz comes out as +0.44 (asymmetry 0.00) at Tb. That isn't given as a value, since the 4f electrons are frozen as a round shell, which leaves out their own gradient.", "By Löwdin's projections, V's d orbitals hold 3.93 electrons, and dxy + dx²−y² − (dxz + dyz)/2 − dz² is −0.07, with z along the axis of Vzz. These counts move charge from anions to cations, so they compare only between sites with like neighbours, and to about 0.03 electron. A positive imbalance makes Vzz more positive, but uneven p orbitals, which aren't counted, often outweigh it.", "At Fe1 and Fe2, a coarser mesh of k-points may change the gradient by up to a quarter, or by 0.04 × 10²¹ V/m² where it is small."]}, "run_times": {"this_property": ["Our DFT code, r²SCAN single point with electric field gradients, 2 runs (13 atoms, spin-polarised): 42 s (648 k-points) and 46 s (1,215 k-points) on 16 vCPUs (AMD EPYC).", "Our DFT code, r²SCAN single point (13 atoms, 648 k-points, spin-polarised): 45 s on 16 vCPUs (AMD EPYC).", "Together these used 35 vCPU-minutes."]}}